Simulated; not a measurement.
{"formula": "Ti3ICl7", "space_group": "Cm", "property": "one free layer's structure and bands, and the energy to peel it off the crystal", "method": {"name": "r²SCAN+U+rVV10 (U = 1.4 eV on Ti), with HSE06 for the gap that is marked so", "program": "dft", "known_error": "Layers with moments or a Hubbard U are all but untested against measurement, and in our tests of r²SCAN+rVV10 on others its exfoliation energies lay within the wide scatter of measurements for three crystals and 35% under the one measurement for a fourth, the gaps of 11 monolayers were on average a fifth narrower than tunnelling spectra give on a substrate (which itself narrows them), and the ionisation energies of three dichalcogenides were within 0.15 eV of the usual values on a substrate, so that with the narrow gaps their affinities came out 0.4 to 0.6 eV too large, while wide-gap BN's ionisation energy was 1.5 eV too small. Those tests were all without HSE06."}, "notes": ["A layer's two faces differ, and the crystal's layers all point one way, so the free layer's energy includes that of the field across it, which the crystal lacks.", "Here k is in the reciprocal vectors of the layer's cell.", "The layer is polar, so its ionisation energies and affinities are for its lower face and then its upper one, by the heights in its structure.", "The layer's gap and levels depend on the Hubbard U, and on the program: in our tests on three such layers, two programs' gaps differed by 0.03 to 0.5 eV.", "The layer's other figures leave out spin–orbit coupling.", "The free layer keeps the order of spins that it has within the crystal, and no other was tried.", "The shortest contact between the crystal's layers is I–Cl.", "The layer was relaxed with about 14 Å of vacuum between its images, keeping its symmetry, and wasn't tested for distortions or unstable vibrations. Its cell is converged to about 0.3% by its stress, with any steps made between relaxations in fixed cells.", "The space group and the ground state are the bulk crystal's, as are the sizes of the errors in the later notes, though their warnings about the method hold for the layer too.", "The remaining notes are on the crystal's structure and ground state.", "In our tests on five chlorides and bromides, the gap in r²SCAN with a U was up to 1.5 eV too narrow.", "r²SCAN+U+rVV10 can choose the wrong magnetic order, or give one to a crystal that really has none.", "A U can give moments to a compound with one d electron that really has none, as it does the metal SrVO₃, and VO₂, whose ions really pair.", "With a U, an order of the d orbitals can distort a crystal far more than it really does."], "caution": "Some of these results are doubtful; see the notes after them.", "structure": {"free_layer": {"layer_group_in_its_standard_setting": "cm11", "cell": {"a": 7.135, "b": 7.294, "gamma": 119.28}, "columns": ["element", "x", "y", "height_Å", "moment_within_its_sphere_μB"], "atoms": [["Ti", 0.1519, 0.832, -0.265, 1.15], ["Ti", 0.6801, 0.832, -0.265, 1.15], ["Ti", 0.1708, 0.3417, -0.234, -0.8], ["I", 0.0051, 0.0103, 1.715, -0.01], ["Cl", 0.841, 0.6819, -1.715, -0.03], ["Cl", 0.3311, 0.6622, -1.706, 0.01], ["Cl", 0.3187, 0.165, -1.553, 0.0], ["Cl", 0.8463, 0.165, -1.553, 0.0], ["Cl", 0.4846, 0.9692, 1.036, -0.02], ["Cl", 0.006, 0.5037, 1.058, 0.01], ["Cl", 0.4977, 0.5037, 1.058, 0.01]], "relaxed_in": "r²SCAN+U+rVV10 (U = 1.4 eV on Ti)"}, "bulk_crystal": {"cell": {"a": 12.702, "b": 7.12, "c": 6.293, "beta": 91.22}, "sites": [["Ti", "2a", 0, 0, 0], ["Ti", "4b", 0.2436, 0.2627, 0.9936], ["I", "2a", 0.8368, 0, 0.3008], ["Cl", "2a", 0.1569, 0, 0.7618], ["Cl", "2a", 0.3144, 0, 0.204], ["Cl", "2a", 0.6643, 0, 0.7643], ["Cl", "4b", 0.0824, 0.2457, 0.2074], ["Cl", "4b", 0.4096, 0.2604, 0.7911]], "relaxed_in": "r²SCAN+U+rVV10 (U = 1.4 eV on Ti)", "starting_structure": "a calculated one from the Alexandria database"}}, "values": {"exfoliation_energy_meV_per_Å2": 10.4, "exfoliation_energy_meV_per_atom": 43, "exfoliation_energy_from_a_better_stacking_meV_per_Å2": 10.8, "layer_band_gap_eV": 0.87, "layer_gap_is_direct": null, "layer_least_direct_gap_within_one_spin_eV": 0.89, "layer_least_direct_gap_at": "a point near k = (0.51, −0.26)", "layer_band_gap_hse06_eV": 1.26, "layer_band_gap_with_spin_orbit_eV": 0.87, "layer_ionisation_energy_eV": [5.82, 5.45], "layer_electron_affinity_eV": [4.95, 4.57], "layer_step_in_vacuum_level_eV": 0.38, "layer_magnetic_order": "ferrimagnetic", "layer_net_moment_μB_per_formula_unit": 2.0, "layer_thickness_between_outermost_nuclei_Å": 3.43, "layer_strain_when_freed_percent": 0.2, "layer_spacing_in_the_crystal_Å": 6.29, "shortest_contact_between_layers_Å": 3.63}, "ground_state": {"method": "r²SCAN+U+rVV10", "program": "dft", "energy_above_hull_meV_per_atom": 21, "magnetic_order": "ferrimagnetic", "kind_of_order_is_decided_in_this_method": false}, "notes_on_the_results": {"notes": ["By an estimate from runs of rigid layers, the crystal would gain 0.5 meV/Å² by sliding its layers to another stacking.", "The layer's gap comes out indirect, with its valence top at k = (0.5, 0) and its conduction bottom at Γ, but by under 0.1 eV, too little for the method to settle.", "In HSE06, by the DFT code, at the same positions and without spin–orbit coupling or a dipole correction, the layer's gap is 1.26 eV. The crystal's gap in HSE06 is 1.17 eV.", "In the DFT code's r²SCAN+U+rVV10, with no dipole correction, the layer's gap is 0.87 eV with spin–orbit coupling and 0.87 eV without. The run with the coupling was started with the spins along the layer's normal.", "Its electrons with a Hubbard U keep the orbitals that they fill in the crystal.", "The remaining notes are on the crystal's structure and ground state.", "The crystal's relaxation moved far from the starting structure.", "The crystal's relaxation began in space group P3m1 with 11 atoms in the primitive cell, and didn't keep that symmetry.", "The magnetic order is undecided, since the lowest states are too close to rank with confidence.", "Against the structure on which the magnetic orders were first compared, the lowest one's relaxation strains the crystal by up to 2.0% and shifts atoms by up to 0.12 Å."]}, "run_times": {"this_property": ["r²SCAN+U+rVV10 single point, 9 runs (11 atoms, spin-polarised): from 15 s (25 k-points, cell with vacuum) to 49 s (150 k-points) on 16 vCPUs, summing to 4.2 min.", "r²SCAN+U+rVV10 relaxation in a fixed cell, 4 runs (11 atoms, 25 k-points, spin-polarised, cell with vacuum, 5 steps): 33 to 43 s each on 16 vCPUs (AMD EPYC), summing to 2.5 min.", "r²SCAN+U+rVV10 single point with band energies, 5 runs (11 atoms, spin-polarised, cell with vacuum): from 22 s (16 k-points, bands at 18 k-points) to 58 s (25 k-points, bands at 65 k-points) on 16 vCPUs (AMD EPYC), summing to 3.1 min.", "HSE06 single point with band energies, 3 runs (11 atoms, spin-polarised): from 42 s (30 k-points, bands at 4 k-points) to 71 s (9 k-points, bands at 3 k-points, cell with vacuum) on 16 vCPUs (AMD EPYC), summing to 2.8 min.", "HSE06 single point with band energies (11 atoms, 9 k-points, bands at 3 k-points, spin-polarised, cell with vacuum): 35 s on 32 vCPUs (AMD EPYC).", "PBEsol+U single point, 4 runs (11 atoms, spin-polarised): from 8 s (8 k-points) to 10 s (4 k-points, cell with vacuum) on 4 vCPUs (AMD EPYC), summing to 37 s.", "PBEsol+U search for the lowest filling of the orbitals, 2 runs (11 atoms, spin-polarised, light settings): 30 s (8 k-points) and 51 s (4 k-points, cell with vacuum) on 4 vCPUs (AMD EPYC).", "r²SCAN+U+rVV10+SOC single point with band energies (11 atoms, 16 k-points, bands at 18 k-points, cell with vacuum): 47 s on 16 vCPUs (AMD EPYC).", "Together these used 4.0 vCPU-hours."]}}